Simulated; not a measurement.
{"formula": "Ba4ZrN4", "space_group": "P-1", "property": "lattice thermal conductivity", "of": {"temperature_K": 600}, "method": {"name": "the phonons' Boltzmann equation with three-phonon, four-phonon and isotope scattering, and wave-like tunnelling between branches, on forces from r²SCAN", "program": "The DFT code, phono3py 4.13 and FourPhonon 1.3, with our own scripts for the force constants", "known_error": "In our tests near 300 K, some in PBEsol, crystals that were too anharmonic for this method or had imaginary modes came out at 0.3 to 4 times the measured value."}, "notes": ["The crystal is taken as perfectly ordered, and any mixing of its elements on one kind of site, as in a solid solution, would usually lower the conductivity, and greatly if their masses differ widely.", "An element's sites are numbered in the order in which the structure lists them.", "Wavevectors q are in the reciprocal axes of the conventional cell.", "The remaining notes are on the crystal's structure and ground state.", "The gap in r²SCAN is typically 20 to 30% too narrow, by our tests."], "caution": "Some of these results are doubtful; see the notes after them.", "structure": {"cell": {"a": 6.857, "b": 6.87, "c": 9.99, "alpha": 71.71, "beta": 78.7, "gamma": 65.79}, "sites": [["Ba", "2i", 0.2152, 0.4766, 0.118], ["Ba", "2i", 0.2367, 0.9204, 0.3378], ["Ba", "2i", 0.2453, 0.2618, 0.5351], ["Ba", "2i", 0.2824, 0.008, 0.9368], ["Zr", "2i", 0.2801, 0.6578, 0.7419], ["N", "2i", 0.0366, 0.8265, 0.8725], ["N", "2i", 0.1114, 0.6786, 0.5785], ["N", "2i", 0.4486, 0.3462, 0.8746], ["N", "2i", 0.487, 0.832, 0.6858]], "relaxed_in": "r²SCAN", "starting_structure": "a calculated one from the Materials Project"}, "values": {"conductivity_W_per_m_K": null}, "ground_state": {"method": "r²SCAN", "program": "dft", "energy_above_hull_meV_per_atom": 20, "magnetic_order": "none"}, "notes_on_the_results": {"notes": ["The conductivity isn't settled, since at 600 K the calculated widths of its phonons are on average 16.5% of their frequencies, counting none as over 100%, and we trust this perturbation theory only up to 8%. Without four-phonon scattering, whose calculated rates are unsure once they are so high, the mean width would be 9.7%. The fitted force constants give no imaginary phonon.", "The solution itself came to 0.77 W/(m K), as a mean over directions. That and the figures below may be far off, and count as no values. In our tests, crystals that were too anharmonic mostly came out at 0.4 to 0.9 times their measured conductivities, but CuI at 4 times. The force constants were fitted to the forces in 142 randomly displaced supercells, with Born charges found by perturbation theory with r²SCAN.", "By direction, the solution came to 0.79 W/(m K) along a, 0.70 along b and 0.77 along c, and its principal values are 0.69, 0.71 and 0.90. The lowest lies 32° from b.", "The heat capacity is 1.77 MJ/(m³ K). In displacements as large as classical thermal motion's, the cubic forces are 23% of the harmonic ones. The strongest bonds set that figure, which says little of a loosely held atom. Over all the modes, most of which carry little heat, the phonons' widths are on average 16.5% of their frequencies, and would be 9.7% without four-phonon scattering. Four-phonon collisions make 31% of the scattering of those that carry the heat.", "Half of the heat is carried by phonons below 35 cm⁻¹, and nine tenths below 360, in a spectrum that reaches 652 and whose widest gap runs from 387 to 458. Half is carried by free paths of over 1.9 nm, in modes that hold 1.3% of the heat capacity. Half is carried by phonons that are faster than 1.9 km/s, and half by those that live longer than 1.3 ps. These medians follow whichever modes still carry the heat, so more scattering can raise them.", "By frequency, in steps of 100 cm⁻¹ from zero, the shares of the heat are 69, 9, 6, 7, 3 and 5%. By branch, counted from the lowest at each wavevector, the first 6 carry 20, 26, 9, 1, 1 and 1%, and the other 48 together 41%.", "These are the 8 modes with the largest shares of the heat on this mesh of 405 wavevectors, each with its number of equivalent wavevectors, its frequency, speed and lifetime, and their joint share: branch 1 at q = (0, 1/9, 0), ×2, 12 cm⁻¹, 2.2 km/s, 15 ps, 2.2%; branch 2 at q = (1/9, 0, 0), ×2, 11 cm⁻¹, 2.0 km/s, 18 ps, 2.1%; branch 2 at q = (0, 1/9, 0), ×2, 13 cm⁻¹, 2.3 km/s, 12 ps, 1.9%; branch 2 at q = (0, 0, 1/5), ×2, 14 cm⁻¹, 2.0 km/s, 12 ps, 1.9%; branch 1 at q = (1/9, 1/9, 0), ×2, 13 cm⁻¹, 2.1 km/s, 13 ps, 1.8%; branch 2 at q = (1/9, 0, 1/5), ×2, 20 cm⁻¹, 2.3 km/s, 11 ps, 1.8%; branch 2 at q = (1/9, 1/9, 0), ×2, 15 cm⁻¹, 2.2 km/s, 11 ps, 1.8%; branch 3 at q = (0, 1/9, 0), ×2, 23 cm⁻¹, 3.5 km/s, 4.4 ps, 1.7%. The modes nearest Γ also stand for the longer waves that the mesh misses, so their shares, and those of the lowest frequencies, depend on the mesh. The four-phonon rates are sampled at random, so the lifetime and share of a mode that is scattered mostly that way can be far off.", "It would be 21% higher without four-phonon scattering, the same with one isotope of each element, and the same by relaxation times, which treat every collision as resisting the flow. Tunnelling between modes gives 64% of it, or 0.49 W/(m K), which is left out of the shares of the heat above. Our own correction for the longest sound waves, which phono3py's mesh samples poorly, gives 5% of the conductivity. In grains of 100 nm, whose walls scatter every phonon, it is 0.75 W/(m K), or 97% as much. That includes 0.49 W/(m K) of tunnelling, which was calculated again with the walls' scattering added to the modes' widths. Of the heat in those grains, tunnelling aside, half is carried below 42 cm⁻¹ and nine tenths below 369, and the lowest three branches carry 52%. With tunnelling, the conductivity within such a grain is 0.76 W/(m K) along a, 0.68 along b and 0.75 along c. Tunnelling isn't calculated again for the mean values without four-phonon scattering and with one isotope of each element, but is held at 0.49 W/(m K).", "By the fitted force constants, the lowest optical mode at Γ is 44 cm⁻¹, with 87% of its kinetic energy on Ba (57% on Ba1 and 19% on Ba4); and the lowest mode of the waves that double the cell, at q = (0, 0, 1/2), is 27 cm⁻¹, with 83% of its kinetic energy on Ba (41% on Ba1 and 32% on Ba4). Under 40 cm⁻¹ the fit can be off by tens of cm⁻¹, and can hide a weak instability. A mode can be low because its atoms are heavy, so these shares needn't show which atom is held most loosely.", "At 600 K its phonons are strongly damped. Heat then also shifts their frequencies, which is left out, and can change the value by a third or more.", "A separate calculation of its harmonic spectrum, by frozen waves, found no imaginary mode at its own wavevectors."]}, "run_times": {"this_property": ["Drawing of randomly displaced supercells: 2 s on 4 vCPUs (AMD EPYC).", "r²SCAN single point, 146 runs: from 8 s (54 atoms, 6 k-points) to 69 s (90 atoms, 12 k-points) on 16 vCPUs, summing to 63 min.", "r²SCAN DFPT permittivity and Born charges with their ground state (18 atoms, 60 k-points, further k-points of its own for the field's response): 4.6 min on 16 vCPUs (AMD EPYC).", "phono3py and FourPhonon, phonon Boltzmann transport with three-phonon scattering and randomly sampled four-phonon processes, after a fit of force constants to given forces (18 atoms, 405 three-phonon q-points): 16 min on 16 vCPUs (AMD EPYC).", "Together these used 22 vCPU-hours."]}}